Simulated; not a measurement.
{"formula": "BaTe4O9", "space_group": "C2/c", "property": "relaxed structure and ground state", "method": {"name": "PBE", "program": "dft", "in_general": "The crystal is relaxed with density functional theory in a plane-wave PAW code, using PBE, a GGA functional, with spin. DFT starts from a learned potential's guess (PET-MAD or PET-OMat) where that lies near the starting structure, and from the starting structure too where the guess goes far. A few collinear magnetic orders are tried wherever a moment survives, and the relaxation keeps the starting symmetry unless such an order lowers it. All this is at 0 K, for perfectly ordered crystals, without zero-point energy, spin–orbit coupling, a Hubbard U or long-range dispersion forces."}, "structure": {"cell": {"a": 20.35, "b": 4.592, "c": 23.401, "beta": 111.93}, "sites": [["Ba", "8f", 0.2085, 0.1997, 0.158], ["Te", "8f", 0.0455, 0.3357, 0.6559], ["Te", "8f", 0.0827, 0.3692, 0.5088], ["Te", "8f", 0.1185, 0.1572, 0.2837], ["Te", "8f", 0.1959, 0.0211, 0.4523], ["O", "8f", 0.0049, 0.506, 0.0567], ["O", "8f", 0.0635, 0.2669, 0.1834], ["O", "8f", 0.096, 0.2326, 0.7491], ["O", "8f", 0.1155, 0.2771, 0.4352], ["O", "8f", 0.1279, 0.2823, 0.6398], ["O", "8f", 0.1318, 0.2836, 0.0315], ["O", "8f", 0.171, 0.0738, 0.8632], ["O", "8f", 0.2053, 0.2191, 0.2757], ["O", "8f", 0.237, 0.1894, 0.5507]], "relaxed_in": "PBE", "starting_structure": "a measured one from the Crystallography Open Database", "before_relaxation": {"space_group": "C2/c", "cell": {"a": 19.535, "b": 4.51, "c": 23.302, "beta": 112.96}, "sites": [["Ba", "8f", 0.2089, 0.2107, 0.1594], ["Te", "8f", 0.0375, 0.3275, 0.6524], ["Te", "8f", 0.0836, 0.3452, 0.5083], ["Te", "8f", 0.1106, 0.1676, 0.2807], ["Te", "8f", 0.1973, 0.0111, 0.4479], ["O", "8f", 0.006, 0.4947, 0.0564], ["O", "8f", 0.0568, 0.2752, 0.182], ["O", "8f", 0.0871, 0.2217, 0.7457], ["O", "8f", 0.112, 0.2554, 0.4341], ["O", "8f", 0.125, 0.2687, 0.6415], ["O", "8f", 0.1365, 0.3125, 0.0308], ["O", "8f", 0.1646, 0.0807, 0.8602], ["O", "8f", 0.2016, 0.2295, 0.2758], ["O", "8f", 0.2388, 0.1763, 0.5533]]}}, "values": {"volume_Å3_per_atom": 18.11, "density_g_per_cm3": 5.18, "formation_energy_eV_per_atom": -1.344, "band_gap_eV": 3.04, "least_direct_gap_eV": 3.14, "magnetic_order": "none"}, "measured": ["Measured at an unlisted temperature: a = 19.535 Å, b = 4.510 Å, c = 23.302 Å and β = 112.96° (Johnston and Harrison, Journal of the American Chemical Society, 2002; COD 4114761). The relaxed volume is 7.3% larger. In the measured cell, the relaxed fractional coordinates put every atom within 0.17 Å of its measured place."], "notes_on_the_results": {"notes": ["Relaxed BaTe₄O₉: space group C2/c, 56 atoms in the primitive cell, 18.11 Å³ per atom, 5.18 g/cm³", "Neighbours: Ba has 9 O at 2.69 to 3.31 Å [1 more O at 3.77 Å]. Te1 and Te3 have 4 O at 1.87 to 2.27 Å. Te2 has 4 O at 1.85 to 2.33 Å. Te4 has 4 O (3 at 1.92 to 2.00 and 1 at 2.27 Å). O1 has 3 Te (1 at 1.97, 1 at 2.27 and 1 at 2.33 Å). O2 and O9 have 2 Te (1 at 1.92 and 1 at 2.25 to 2.27 Å) (101 to 121° apart) and 1 Ba at 3.24 to 3.31 Å. O3 and O4 have 2 Te at 1.93 to 2.11 Å (117 to 126° apart). O5 has 1 Te at 1.87 Å and 2 Ba at 2.69 and 2.83 Å. O6 has 1 Te at 1.85 Å and 1 Ba at 2.81 Å. O7 has 2 Te at 2.00 and 2.06 Å (132° apart) and 1 Ba at 2.87 Å. O8 has 1 Te at 1.87 Å and 3 Ba (1 at 2.78, 1 at 2.88 and 1 at 3.02 Å).", "Formation energy: −1.344 eV per atom, from bcc Ba (space group Im-3m), trigonal Te (space group P3_121) and O₂ molecules.", "Magnetism: no moments survive from a start with parallel spins.", "Band gap (PBE): 3.04 eV, indirect, from the zone-boundary point k = (0.5, 0.5, 0) to a point near k = (0.75, 0.09, −0.65). The least direct gap is 3.14 eV, at a point near k = (0.06, 0.47, −0.06). Here k is in the reciprocal axes of the conventional cell."]}, "run_times": {"this_calculation": ["The learned potential PET-MAD, first guess at the structure, which DFT may not use (56 atoms): 16 s on 4 vCPUs (AMD EPYC).", "PBE single point, 2 runs (56 atoms): 24 s (12 k-points, spin-polarised) and 33 s (45 k-points) on 16 vCPUs (AMD EPYC).", "PBE relaxation (56 atoms, 12 k-points, 12 steps): 26 s on 16 vCPUs (AMD EPYC).", "PBE single point with band energies, 3 runs (56 atoms, 12 k-points): from 26 s (bands at 42 k-points) to 61 s (bands at 45 k-points) on 16 vCPUs, summing to 2.1 min.", "Together these used 58 vCPU-minutes."]}}